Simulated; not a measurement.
{"formula": "FePS3", "space_group": "C2/m", "property": "a magnetic insulator's quasiparticle gap, and each spin's band edges", "method": {"name": "spin-polarised G₀W₀, starting from the crystal as relaxed in r²SCAN+rVV10", "program": "VASP 6.6.1; our DFT code", "settings": {"start": "r²SCAN"}, "in_general": "One step of many-body perturbation theory corrects each spin's band edges, in the ground state's magnetic order. Multiplets and phonons are left out, as is spin–orbit coupling unless named. Against 15 magnets' measured, mostly optical gaps, G₀W₀ from r²SCAN missed by 0.35 eV on average. From HSE06 it was near for Mn²⁺, and otherwise 0.8–1.8 eV too wide. In one more, nearly gapless in r²SCAN, both were far too narrow. VASP calculates every self-energy. Our own scripts extrapolate its results in mesh and basis, carry the basis's effect from state to state by a fit, interpolate between k-points, and add spin–orbit shifts from r²SCAN+U, or else PBEsol+U."}, "values": {"band_gap_by_G₀W₀_from_r²SCAN_in_eV": null, "least_direct_gap_within_one_spin_by_G₀W₀_from_r²SCAN_in_eV": null, "splitting_of_the_conduction_edge_between_the_spins_by_G₀W₀_from_r²SCAN_in_eV": null, "splitting_of_the_valence_edge_between_the_spins_by_G₀W₀_from_r²SCAN_in_eV": null, "edges_in_opposite_spins_by_G₀W₀_from_r²SCAN": null, "band_gap_of_the_r²SCAN_run_from_which_G₀W₀_starts_in_eV": null, "margin_from_the_conduction_edge_up_to_the_lowest_empty_d_level_by_G₀W₀_from_r²SCAN_in_eV": null, "band_gap_by_G₀W₀_from_r²SCAN_with_spin–orbit_coupling_in_eV": null, "splitting_of_the_conduction_edge_between_the_spins_by_G₀W₀_from_r²SCAN_with_spin–orbit_coupling_in_eV": null, "margin_from_the_conduction_edge_up_to_the_lowest_empty_d_level_by_G₀W₀_from_r²SCAN_with_spin–orbit_coupling_in_eV": null}, "structure": {"cell": {"a": 5.864, "b": 10.304, "c": 6.692, "beta": 107.13}, "sites": [["Fe", "4g", 0, 0.1762, 0], ["P", "4i", 0.4473, 0, 0.8291], ["S", "4i", 0.2381, 0, 0.2394], ["S", "8j", 0.2467, 0.3336, 0.2481]], "relaxed_in": "r²SCAN+rVV10", "starting_structure": "a measured one from the Crystallography Open Database"}, "notes_on_the_results": {"notes": ["G₀W₀ from r²SCAN: no result. VASP's gap in r²SCAN, on its k-mesh, is 0.18 eV where the ground state's is 0.59, so its run settled in another state. On 8 k-points and with the smallest basis, G₀W₀'s gap is 0.79 eV, which isn't counted."]}, "run_times": {"this_calculation": ["Our DFT code, r²SCAN+rVV10 single point with band energies (20 atoms, 96 k-points, bands at 5 k-points, spin-polarised): 70 s on 16 vCPUs (Intel Xeon)."]}}